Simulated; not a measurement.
{"formula": "CsPb2AlCl8", "space_group": "P-1", "property": "relaxed structure and formation energy", "method": {"name": "r²SCAN+rVV10", "program": "dft"}, "notes": ["A learned potential took the relaxation's first steps, and DFT finished it. No distortion of lower symmetry was looked for, except any that an order of spins or orbitals brings, so the crystal may be unstable against one.", "The values with spin–orbit coupling rest on a further run, with no atom moved. All the others leave it out. In our tests on four compounds of Pb, formation energies lay 0.12 eV per atom below measured enthalpies on average without the coupling, and 0.03 below with it.", "The hull is built from a list of measured and predicted phases of these elements, in the same method. Most of those were relaxed by a learned potential and then loosely by DFT, which in a few left the potential's cell as it was.", "Without spin–orbit coupling, which lowers free atoms of Tl, Pb, Bi and Po, the cohesive energy is too high.", "A label such as Cl1 counts that element's sites, in the structure's order.", "The formation energy is relative to bcc Cs, fcc Pb, fcc Al and Cl₂ molecules.", "Our list of phases has no other structure of this formula, so none was compared.", "Without spin–orbit coupling, the gap in r²SCAN+rVV10 of a halide of Tl or Pb is typically about 10% too narrow.", "With spin–orbit coupling a gap in r²SCAN+rVV10 is usually too narrow, so it needn't be nearer the real one than the gap without."], "values": {"formation_energy_eV_per_atom": -1.744, "energy_above_hull_meV_per_atom": 60, "cohesive_energy_eV_per_atom": 3.51, "band_gap_eV": 4.0, "gap_is_direct": true, "least_direct_gap_eV": 4.0, "density_g_per_cm3": 4.15, "volume_Å3_per_atom": 28.57, "magnetic_order": "none", "formation_energy_with_spin_orbit_eV_per_atom": -1.692, "band_gap_with_spin_orbit_eV": 3.47, "least_direct_gap_with_spin_orbit_eV": 3.56, "dimensions_of_bonding": 3, "is_polar": false, "nearest_neighbours_Å": {"Al–Cl": 2.31, "Pb–Cl": 2.75, "Cs–Cl": 3.47}, "neighbours": {"Cs": "12 Cl at 3.47 to 3.95 Å", "Pb": "7 Cl at 2.75 to 3.20 Å [1 more Cl at 3.70 Å]", "Al": "6 Cl (2 at 2.31, 2 at 2.32 and 2 at 2.37 Å) [AlCl₆ octahedron]", "Cl1": "1 Al at 2.37 Å, 1 Pb at 2.94 Å (Al–Cl–Pb 88°) and 2 Cs at 3.66 and 3.95 Å", "Cl2 and Cl3": "1 Al at 2.31 to 2.32 Å, 2 Pb at 3.02 to 3.20 Å and 1 Cs at 3.47 to 3.63 Å", "Cl4": "2 Pb at 2.75 and 2.80 Å (100° apart) and 2 Cs at 3.63 and 3.74 Å"}, "shortest_distances_of_other_pairs_Å": {"Pb–Al": 3.72}, "lowest_mixture_of_other_formulas": [{"formula": "PbCl2", "space_group": "Pnma", "share_of_atoms": 0.5, "formation_energy_eV_per_atom": -1.464, "structure_is_from": "the Materials Project"}, {"formula": "CsAlCl4", "space_group": "Pnma", "share_of_atoms": 0.5, "formation_energy_eV_per_atom": -2.144, "structure_is_from": "the Materials Project"}], "energy_above_that_mixture_meV_per_atom": 60}, "structure": {"cell": {"a": 6.603, "b": 6.678, "c": 8.195, "alpha": 71.65, "beta": 90.65, "gamma": 91.01}, "sites": [["Cs", "1a", 0, 0, 0], ["Pb", "2i", 0.47, 0.4632, 0.2663], ["Al", "1g", 0, 0.5, 0.5], ["Cl", "2i", 0.027, 0.4347, 0.2334], ["Cl", "2i", 0.2468, 0.7624, 0.4116], ["Cl", "2i", 0.245, 0.2503, 0.6151], ["Cl", "2i", 0.4866, 0.7777, 0.9554]], "relaxed_in": "r²SCAN+rVV10", "before_relaxation": {"source": "a calculated one from the Alexandria database", "space_group": "P-1", "cell": {"a": 6.824, "b": 7.22, "c": 8.243, "alpha": 73.2, "beta": 88.76, "gamma": 88.6}, "sites": [["Cs", "1a", 0, 0, 0], ["Pb", "2i", 0.4664, 0.474, 0.2634], ["Al", "1g", 0, 0.5, 0.5], ["Cl", "2i", 0.0497, 0.4405, 0.2337], ["Cl", "2i", 0.2364, 0.7407, 0.4233], ["Cl", "2i", 0.2459, 0.2711, 0.615], ["Cl", "2i", 0.477, 0.7646, 0.9594]]}}, "notes_on_the_results": {"notes": ["Through its 7 Cl, Pb shares faces with 1 Pb and 1 Al, and edges with 1 Pb and 1 Al. Through its 6 Cl, Al shares faces with 2 Pb, and edges with 2 Pb. That count leaves out Cs.", "No moments survive from a start with parallel spins.", "The band gap is direct, at the zone-boundary point k = (0.5, 0, −0.5). The valence bands are as high at a point near k = (−0.48, 0.14, 0.43), to within 0.01 eV. Here k is in the reciprocal axes of the conventional cell."], "on_the_method": {"known_error": "On compounds with a large volume per atom in our tests, it missed measured formation enthalpies by 0.06 eV per atom and volumes by 1.7% on average. Its competing phases and elements may have used any of our builds. Put on one zero, their energies agreed within 0.13 meV per atom in nine of ten, but about one magnetic run in fifty ended in another state."}}, "run_times": {"relaxation_and_ground_state": ["The learned potential PET-MAD, first guess at the structure, which DFT may not use (12 atoms): 8 s on 4 vCPUs (AMD EPYC).", "r²SCAN+rVV10 single point, 2 runs (12 atoms): 8 s (24 k-points, spin-polarised) and 9 s (120 k-points) on 16 vCPUs (Intel Xeon).", "r²SCAN+rVV10 single point (12 atoms, 3×3×3 k-mesh): 12 s on 4 vCPUs (Intel Xeon).", "r²SCAN+rVV10 relaxation (12 atoms, 24 k-points, 8 steps): 14 s on 16 vCPUs (Intel Xeon).", "r²SCAN+rVV10 single point with band energies, 3 runs (12 atoms, 32 k-points): from 6 s (bands at 25 k-points) to 12 s (bands at 113 k-points) on 16 vCPUs (Intel Xeon), summing to 28 s.", "r²SCAN+rVV10+SOC single point with band energies, 2 runs (12 atoms, 3×3×3 k-mesh): 21 s (with a search for the band edges over many further k-points) and 22 s (bands at 13 k-points) on 16 vCPUs (Intel Xeon).", "Together these used 29 vCPU-minutes."]}}